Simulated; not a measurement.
{"formula": "BaMn2As2", "space_group": "I4/mmm", "property": "Raman spectrum", "method": {"name": "harmonic modes at Γ, from force constants by displacements in r²SCAN", "program": "The DFT code, with our own scripts for the modes and their symmetries", "known_error": "In our tests on 11 magnets with a gap, ten of them with a U, half of 62 measured Raman lines were met within 1.2%, and nine in ten within 3.8%."}, "notes": ["Only a few kinds of bond are examined in naming a mode's motion, so it may also stretch others.", "Scattering by magnons is left out.", "The remaining notes are on the crystal's structure and ground state.", "r²SCAN can choose the wrong magnetic order, or give one to a crystal that really has none."], "caution": "The crystal's structure or ground state is in some doubt; see the notes after the results.", "values": {"lines_allowed_by_symmetry": 4, "strongest_line_cm-1": null, "strongest_line_percent_of_area": null, "strongest_line_efficiency_1e-9_per_cm_per_sr": null, "total_efficiency_1e-9_per_cm_per_sr": null, "lines": [{"frequency_cm-1": 113, "symmetry": "Eg", "kinetic_energy_and_motion": "As 72%, Mn 28%"}, {"frequency_cm-1": 162, "symmetry": "B1g", "kinetic_energy_and_motion": "Mn 100%"}, {"frequency_cm-1": 179, "symmetry": "A1g", "kinetic_energy_and_motion": "As 100%"}, {"frequency_cm-1": 221, "symmetry": "Eg", "kinetic_energy_and_motion": "Mn 72%, As 28%; stretches Mn–As"}], "optical_modes_by_where_symmetry_allows_them": {"Raman": "A1g + B1g + 2Eg", "infrared": "2A2u + 2Eu"}}, "structure": {"cell": {"a": 4.162, "c": 13.491}, "sites": [["Ba", "2a", 0, 0, 0], ["Mn", "4d", 0, 0.5, 0.25], ["As", "4e", 0, 0, 0.3593]], "relaxed_in": "r²SCAN", "starting_structure": "a calculated one from the Materials Project"}, "ground_state": {"method": "r²SCAN", "program": "dft", "energy_above_hull_meV_per_atom": 0, "magnetic_order": "antiferromagnetic"}, "notes_on_the_results": {"notes": ["The lines' areas aren't calculated. The DFT code gives a magnet's only in a GGA, and in PBEsol without a U this one has no gap, or almost none.", "A separate calculation of its harmonic spectrum, by frozen waves, found no imaginary mode at its own wavevectors.", "The remaining notes are on the crystal's structure and ground state.", "Without a U, the gap in r²SCAN of a compound with moments on an open d shell can be several times too narrow."]}, "run_times": {"this_property": ["r²SCAN finite-difference Γ-point phonons with their ground state (5 atoms, 400 k-points, spin-polarised): 2.4 min on 16 vCPUs (AMD EPYC).", "PBEsol single point (5 atoms, 72 k-points, spin-polarised): 6 s on 4 vCPUs (AMD EPYC).", "Together these used 39 vCPU-minutes."]}}